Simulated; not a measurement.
{"formula": "ZrGeSeS3", "space_group": "Cmc2_1", "property": "band gap", "method": {"name": "HSE06, without phonons or spin–orbit coupling, but for the values that name the coupling", "program": "dft", "known_error": "In our tests on 150 semiconductors to which it gave 1 to 4 eV, HSE06 missed the measured gap by 0.3 eV on average, and was up to about 1 eV too narrow in ionic ones."}, "notes": ["Coordinates of k are in the reciprocal axes of the conventional cell."], "values": {"band_gap_eV": 1.24, "gap_type": "indirect", "valence_top_at": "zone-boundary point k = (0, 1, 0)", "conduction_bottom_at": "zone-boundary point k = (0, 0, 0.5)", "least_direct_gap_eV": 1.34, "least_direct_gap_at": "zone-boundary point k = (0, 1, 0)", "band_gap_with_spin_orbit_eV": 1.22}, "structure": {"cell": {"a": 3.624, "b": 14.328, "c": 10.374}, "sites": [["Zr", "4a", 0, 0.1512, 0], ["Ge", "4a", 0, 0.2805, 0.2076], ["Se", "4a", 0, 0.216, 0.4263], ["S", "4a", 0, 0.1177, 0.7422], ["S", "4a", 0, 0.4085, 0.6614], ["S", "4a", 0, 0.4793, 0.4863]], "relaxed_in": "r²SCAN+rVV10", "starting_structure": "a calculated one from the Open Quantum Materials Database"}, "ground_state": {"method": "r²SCAN+rVV10", "program": "dft", "energy_above_hull_meV_per_atom": 76, "band_gap_eV": 0.83, "magnetic_order": "none"}, "notes_on_the_results": {"notes": ["The gap with spin–orbit coupling is HSE06's, less the 0.02 eV that the coupling takes from the gap in r²SCAN on this structure."]}, "run_times": {"this_property": ["HSE06 single point with band energies (12 atoms, 81 k-points, bands at 3 k-points): 51 s on 16 vCPUs (AMD EPYC).", "r²SCAN single point, 2 runs (12 atoms): 14 s (40 k-points) and 34 s (180 k-points) on 4 vCPUs (AMD EPYC).", "r²SCAN single point with band energies (12 atoms, 96 k-points, bands at 100 k-points): 14 s on 16 vCPUs (AMD EPYC).", "r²SCAN single point with band energies (12 atoms, 96 k-points, bands at 8 k-points): 24 s on 4 vCPUs (AMD EPYC).", "r²SCAN+SOC single point with band energies (12 atoms, 81 k-points, with a search for the band edges over many further k-points): 55 s on 16 vCPUs (AMD EPYC).", "Together these used 37 vCPU-minutes.", "Of these, the runs added for a study of the band edges with spin–orbit coupling (methods run: r²SCAN, r²SCAN+SOC) used 23 vCPU-minutes.", "A calculation may also rest on runs that weren't added for it."]}}